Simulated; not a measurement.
{"formula": "Sr4In2N", "space_group": "I4_1/amd", "property": "surface energy and work function", "of": {"face": "(1 0 1)", "termination": "Sr, with SrN at 0.42 Å, Sr at 0.85 Å and In at 1.24 Å beneath it as cut"}, "method": {"name": "r²SCAN on a slab", "program": "dft", "known_error": "In our r²SCAN tests, work functions were 0.2 eV too low on average and up to 0.7 (37 faces of 16 crystals), and five elements' mean surface energies within 21% of measurement; compounds' are untested."}, "notes": ["Those differ slightly, which adds to the error of any difference between the runs, and can by itself fail a check.", "The slab was started in the crystal's magnetic order, and no other was tried at the face.", "The surface stress is rough: in our test on one face of a metal, it went from 0.8 to 1.9 N/m with the mesh and the thickness.", "The cut breaks 17.2 Sr–In (3.52 to 3.85 Å), 2.5 Sr–N (2.62 Å) and 1.2 In–In (3.33 Å) bonds per nm², for the two new faces together.", "The slab is bare and stoichiometric. A learned potential (PET-OMat) chose its cut and starting positions, from which r²SCAN relaxed it, with its middle held. A reconstruction may have been missed, and no other thickness was tried."], "structure": {"origin_choice": 2, "cell": {"a": 5.237, "c": 30.694}, "sites": [["Sr", "8e", 0, 0.25, 0.1253], ["Sr", "8e", 0, 0.25, 0.793], ["In", "8e", 0, 0.25, 0.2835], ["N", "4a", 0, 0.75, 0.125]], "relaxed_in": "r²SCAN", "starting_structure": "a calculated one from the Materials Project", "slab": {"atoms": 28, "thickness_A": 10.3, "surface_cell": {"a": 5.24, "b": 15.79, "gamma": 99.5}}}, "values": {"surface_energy_J_per_m2": 0.6, "work_function_eV": 2.43, "tensile_surface_stress_averaged_over_directions_N_per_m": 0.7, "outer_atoms_move_out_from_slab_middle_A": {"Sr": -0.04}}, "ground_state": {"method": "r²SCAN", "program": "dft", "energy_above_hull_meV_per_atom": 0, "magnetic_order": "none"}, "run_times": {"this_property": ["The learned potential PET-OMat, first guess at the structure, which DFT may not use (14 atoms): 7 s on 4 vCPUs (Intel Xeon).", "The learned potential PET-OMat, screening and relaxations of candidate slabs, 3 runs (at most 96 atoms): from 27 s (1 face) to 3.2 min (13 faces) on 16 vCPUs, summing to 4.8 min.", "r²SCAN relaxation in a fixed cell, 2 runs (spin-polarised, cell with vacuum, 4 steps): 29 s (14 atoms, 49 k-points) and 2.9 min (28 atoms, 21 k-points) on 16 vCPUs (AMD EPYC).", "r²SCAN single point, 6 runs (spin-polarised): from 50 s (14 atoms, 121 k-points, cell with vacuum) to 5.5 min (42 atoms, 44 k-points, cell with vacuum) on 16 vCPUs (AMD EPYC), summing to 18 min.", "r²SCAN relaxation in a fixed cell, with its SCF unconverged (42 atoms, 21 k-points, spin-polarised, cell with vacuum): 24 min on 16 vCPUs (AMD EPYC).", "r²SCAN relaxation in a fixed cell (42 atoms, 21 k-points, spin-polarised, cell with vacuum, 12 steps): 3.0 h on 32 vCPUs (AMD EPYC).", "Together these used 108 vCPU-hours.", "These runs were for 3 cuts of its faces together."]}}